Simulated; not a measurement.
{"formula": "Na2ZrSe3", "space_group": "C2/m", "property": "Bader charges", "method": {"name": "r²SCAN, with Bader's analysis of the density", "program": "our DFT code", "known_error": "In our tests on over 100 crystals, our DFT code's and VASP's mean charges of an element differed by 0.01 e in the median, and by about 0.3 e at most, in perchlorates, where our DFT code's match a calculation with all the electrons."}, "notes": ["A Bader charge is not an oxidation state: in a salt it's usually smaller, and in an alloy it also counts how the atoms share the space.", "Our own script averages the atoms' charges, and gives any maximum of the density on a bond between two like atoms of a non-metal or metalloid to those atoms.", "The remaining notes are on the crystal's structure and ground state.", "The gap in r²SCAN is typically 20 to 30% too narrow, by our tests."], "structure": {"cell": {"a": 6.955, "b": 12.061, "c": 7.247, "beta": 108.88}, "sites": [["Na", "2a", 0, 0, 0], ["Na", "2d", 0, 0.5, 0.5], ["Na", "4g", 0, 0.3425, 0], ["Zr", "4h", 0, 0.1686, 0.5], ["Se", "4i", 0.2157, 0, 0.7238], ["Se", "8j", 0.244, 0.1801, 0.2747]], "relaxed_in": "r²SCAN", "starting_structure": "a measured one from the Crystallography Open Database"}, "values": {"mean_charges_e": {"Na": 0.86, "Zr": 2.1, "Se": -1.27}, "mean_basin_volumes_Å3": {"Na": 9.4, "Zr": 13.6, "Se": 37.1}}, "ground_state": {"method": "r²SCAN", "program": "our DFT code", "energy_above_hull_meV_per_atom": 0, "magnetic_order": "none"}, "run_times": {"this_property": ["Our DFT code, r²SCAN single point with Bader charges (12 atoms, 135 k-points): 35 s on 4 vCPUs (AMD EPYC)."]}}